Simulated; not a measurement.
{"formula": "Y5Pd2Te2", "space_group": "Cmce", "property": "electric field gradients and quadrupole couplings", "method": {"name": "r²SCAN+rVV10", "program": "our DFT code", "known_error": "In our tests on 74 crystals, 83 quadrupole couplings of various elements lay typically 10% from the measured ones, and within 25% four times in five, though small ones can be far off."}, "notes": ["The gradients are for atoms at rest. Vzz is the tensor's principal value of largest size. A coupling is the size of eQVzz/h, for the isotope's tabulated quadrupole moment Q (Stone, IAEA, INDC(NDS)-0833, 2021). A site's number counts its element's sites in the structure's order.", "Spin–orbit coupling is left out, which can move the gradients at and beside Te. In our tests it moved some heavy elements' by next to nothing, and Bi's in Bi₂Se₃ by over half.", "The gradient at Pd is what is left of large parts that cancel. In our repeats of gradients over 0.3 × 10²¹ V/m² that passed our other checks, our DFT code's and VASP's sizes differed by over a quarter at 3 of 36 sites of Pd and 12 of 55 of Pt."], "caution": "Some of these results are doubtful; see the notes after them.", "structure": {"cell": {"a": 15.567, "b": 7.802, "c": 7.744}, "sites": [["Y", "4a", 0, 0, 0], ["Y", "16g", 0.1228, 0.1603, 0.3415], ["Pd", "8f", 0, 0.1363, 0.6349], ["Te", "8d", 0.2068, 0, 0]], "relaxed_in": "r²SCAN+rVV10", "starting_structure": "a calculated one from the Alexandria database"}, "values": {"sites": {"Y1": {"Vzz_1e21_V_per_m2": 7.48, "asymmetry": 0.05}, "Y2": {"Vzz_1e21_V_per_m2": 1.56, "asymmetry": 0.57}, "Pd": {"Vzz_1e21_V_per_m2": 6.56, "asymmetry": 0.82, "Vzz_axis": "at 84° to its shortest bond (to Y)", "isotope": "105Pd", "quadrupole_coupling_size_MHz": 105, "highest_NQR_line_MHz": 28.5}, "Te": {"Vzz_1e21_V_per_m2": 4.44, "asymmetry": 0.94}}}, "ground_state": {"method": "r²SCAN+rVV10", "program": "our DFT code", "energy_above_hull_meV_per_atom": 21, "magnetic_order": "none", "kind_of_order_is_decided_in_this_method": false}, "notes_on_the_results": {"notes": ["By Löwdin's projections, Pd's d orbitals hold 9.24 electrons, and dxy + dx²−y² − (dxz + dyz)/2 − dz² is +0.02, with z along the axis of Vzz. These counts move charge from anions to cations, so they compare only between sites with like neighbours, and to about 0.03 electron. A positive imbalance makes Vzz more positive, but uneven p orbitals, which aren't counted, often outweigh it.", "At Y1, Y2 and Te, a coarser mesh of k-points may change the gradient by up to a quarter, or by 0.04 × 10²¹ V/m² where it is small.", "Where the asymmetry is near 1, Vzz's sign and axis say little.", "The remaining notes are on the crystal's structure and ground state.", "The magnetic order is undecided, since the lowest states are too close to rank with confidence."]}, "run_times": {"this_property": ["Our DFT code, r²SCAN+rVV10 single point with electric field gradients, 2 runs (18 atoms): 20 s (200 k-points) and 35 s (384 k-points) on 16 vCPUs (AMD EPYC).", "Our DFT code, r²SCAN+rVV10 single point (18 atoms, 200 k-points): 29 s on 16 vCPUs (AMD EPYC).", "Together these used 22 vCPU-minutes."]}}